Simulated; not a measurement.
{"formula": "La3AgAl", "space_group": "C2/m", "property": "electric field gradients and quadrupole couplings", "method": {"name": "r²SCAN", "program": "dft", "known_error": "In our tests on 74 crystals, none a known magnet or with a U, 83 quadrupole couplings lay typically 10% from the measured ones, but small ones can be far off, and in four salts with nearly degenerate d orbitals Fe's Mössbauer splittings were mostly 1.6 to 3 times too large."}, "notes": ["The gradients are for atoms at rest. Vzz is the tensor's principal value of largest size. A coupling is the size of eQVzz/h, for the isotope's tabulated quadrupole moment Q (Stone, IAEA, INDC(NDS)-0833, 2021). A site's number counts its element's sites in the structure's order.", "At La1, La2, La3 and Ag, a coarser mesh of k-points may change the gradient by up to a quarter, or by 0.04 × 10²¹ V/m² where it is small.", "The gradients are those of the magnetic state, whose order, uneven filling of the orbitals or slight distortion can give a site a gradient or an asymmetry that the structure's symmetry forbids. Where it makes a site's atoms differ, the largest is given. An NQR line leaves out the hyperfine field of that order, which would split it."], "caution": "Some of these results are doubtful; see the notes after them.", "values": {"sites": {"La1": {"Vzz_1e21_V_per_m2": 10.7, "asymmetry": 0.12, "isotope": "139La", "quadrupole_coupling_size_MHz": 53.5, "highest_NQR_line_MHz": 11.4}, "La2": {"Vzz_1e21_V_per_m2": -5.53, "asymmetry": 0.71, "isotope": "139La", "quadrupole_coupling_size_MHz": 27.6, "highest_NQR_line_MHz": 5.59}, "La3": {"Vzz_1e21_V_per_m2": -4.96, "asymmetry": 0.77, "isotope": "139La", "quadrupole_coupling_size_MHz": 24.7, "highest_NQR_line_MHz": 4.96}, "Ag": {"Vzz_1e21_V_per_m2": -3.92, "asymmetry": 0.87}, "Al": {"Vzz_1e21_V_per_m2": 0.63, "asymmetry": 0.54, "Vzz_axis": "at 30° to its shortest bond (to Al)", "isotope": "27Al", "quadrupole_coupling_size_MHz": 2.24, "highest_NQR_line_MHz": 0.639}}}, "structure": {"cell": {"a": 16.124, "b": 5.37, "c": 6.827, "beta": 97.34}, "sites": [["La", "4i", 0.0253, 0, 0.2686], ["La", "4i", 0.2192, 0, 0.6293], ["La", "4i", 0.3923, 0, 0.0482], ["Ag", "4i", 0.2035, 0, 0.104], ["Al", "4i", 0.4171, 0, 0.523]], "relaxed_in": "r²SCAN", "starting_structure": "a calculated one from the Alexandria database"}, "ground_state": {"method": "r²SCAN", "program": "dft", "energy_above_hull_meV_per_atom": 36, "magnetic_order": "ferromagnetic", "kind_of_order_is_decided_in_this_method": false}, "notes_on_the_results": {"notes": ["By Löwdin's projections, Al's p orbital along the axis of Vzz holds 0.74 electrons, and the two across it 0.79 each on average. These counts move charge from anions to cations, so they compare only between sites with like neighbours, and to about 0.03 electron. In our tests an imbalance of under 0.2 electron followed the gradient poorly.", "Where the asymmetry is near 1, Vzz's sign and axis say little.", "The remaining notes are on the crystal's structure and ground state.", "The magnetic order is undecided, since the lowest states are too close to rank with confidence. DFT often gives a metal weak moments that the real one lacks, so this one's may not be real."]}, "run_times": {"this_property": ["r²SCAN single point with electric field gradients, 2 runs (10 atoms, spin-polarised): 1.8 min (672 k-points) and 3.4 min (1,440 k-points) on 16 vCPUs (AMD EPYC).", "r²SCAN single point (10 atoms, 288 k-points, spin-polarised): 67 s on 16 vCPUs (AMD EPYC).", "Together these used 1.7 vCPU-hours."]}}